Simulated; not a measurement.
{"formula": "RbCeSe4", "space_group": "P4/nbm", "property": "refractive index and optical absorption", "method": {"name": "r²SCAN+rVV10 by independent particles, moved to HSE06's gap, without excitons, local fields, phonons or spin–orbit coupling", "program": "dft", "known_error": "We have no test on magnets, and in our tests on 54 other crystals with direct gaps over 1.2 eV, it missed the refractive index measured below the gap by 3% on average."}, "notes": ["Spin–orbit coupling, which is left out, splits a partly filled f shell, and may change the gap and this spectrum markedly.", "The onsets share the error of HSE06's gap. We have no test on such magnets, and in our tests on 44 magnetic insulators of 3d metals HSE06 missed the measured gap by 0.7 eV on average.", "Coordinates of k are in the reciprocal axes of the conventional cell.", "The remaining notes are on the crystal's structure and ground state.", "r²SCAN leaves the 4f electron of trivalent Ce at the Fermi level, which can make an insulator a metal. A partly filled 4f shell has several states in r²SCAN, and a calculation can end in one that is up to 0.1 eV per atom above the lowest.", "Beside the open 4f shell of trivalent Ce, Eu or Yb, the gap in r²SCAN+rVV10 usually opens at the 4f levels, and was 4 to 8 times too narrow in our tests on five oxides.", "r²SCAN+rVV10 can choose the wrong magnetic order, or give one to a crystal that really has none."], "caution": "The crystal's structure or ground state is in some doubt; see the notes after the results.", "structure": {"origin_choice": 2, "cell": {"a": 6.397, "c": 8.573}, "sites": [["Rb", "2a", 0.25, 0.25, 0], ["Ce", "2b", 0.25, 0.25, 0.5], ["Se", "8m", 0.1174, 0.8826, 0.2924]], "relaxed_in": "r²SCAN+rVV10", "starting_structure": "a calculated one from the Alexandria database"}, "values": {"refractive_index_at_long_wavelengths": 2.44, "electronic_permittivity": 5.94, "refractive_index_at_589_nm": 2.78, "refractive_index_at_589_nm_by_polarisation": {"across c": 3.0, "along c": 2.29}, "birefringence_at_long_wavelengths": 0.453, "birefringence_at_589_nm": 0.709, "abbe_number": null, "onset_of_direct_absorption_at_1_per_μm_eV": 2.2, "onset_above_band_gap_eV": 0.66, "onset_of_direct_absorption_at_10_per_μm_eV": 2.25, "direct_absorption_at_589_nm_per_μm": 0, "efficiency_of_an_ideal_solar_cell_0.5_μm_thick_by_direct_absorption_percent": 11.2}, "ground_state": {"method": "r²SCAN+rVV10", "program": "dft", "energy_above_hull_meV_per_atom": 23, "magnetic_order": "ferromagnetic", "kind_of_order_is_decided_in_this_method": false}, "notes_on_the_results": {"notes": ["Every transition is moved up by 1.53 eV, which makes the least direct gap 2.20 eV, as in HSE06. The band gap in HSE06 is 1.54 eV, and without a phonon or the flip of a spin nothing is absorbed between the two.", "The transition across r²SCAN+rVV10's least direct gap, at a point near k = (0.26, 0.26, 0.03), is weak: its Kane energy 2|p|²/m is 0.06 eV, as a mean over polarisations (0.07 across c and 0.04 along c). That is summed over the 2 transitions within about 0.03 eV of the lowest. The first transition at that point whose mean Kane energy is 1 eV or more lies 2.37 eV higher. But absorption is strong just above that gap, so the transition across the least direct gap doesn't describe the edge.", "The polarisations' onsets lie close together: their spread, from where one reaches 1 per μm to where all do, is 0.01 eV.", "Up to 9 eV, the mean ε₂, smoothed by 0.1 eV, has peaks of 2.5 at 2.3 eV, 7.9 at 5.2 eV, 7.9 at 5.7 eV and 6.9 at 7.9 eV.", "The mean index doesn't rise from 656 nm to 486, where it is 2.63 and 2.51, so it has no Abbe number.", "Sunlight (AM1.5G) offers 27.7 mA/cm² above the band gap of 1.54 eV, of which a film 500 nm thick on a mirror, with no reflection at its front, absorbs 10.0 by direct transitions. With only the radiative loss of a perfect absorber with that gap, a film's efficiency would be 11.2%. That is as uncertain as the absorption near the edge.", "The shift exceeds the gap that it corrects, so the strength of the absorption near the edge is uncertain. Where that absorption is strong, the index is uncertain too, even at long wavelengths. In a magnet one shift for all transitions is crude, and those within an ion's own shell, which colour many such crystals, are missing. Local fields, which are strong in a molecule or a molecular ion, would lower the index most along its bonds, and can halve the birefringence. r²SCAN+rVV10 misplaces the f levels of Ce, so the transitions from or to them are unreliable.", "The remaining notes are on the crystal's structure and ground state.", "The magnetic order is undecided, since the lowest states are too close to rank with confidence."]}, "run_times": {"this_property": ["HSE06 single point with band energies, 2 runs (12 atoms, 32 k-points, bands at 2 k-points, spin-polarised): 2.7 to 7.9 min each on 16 vCPUs (Intel Xeon).", "PBEsol+U single point, 6 runs (12 atoms, 8 k-points, spin-polarised): 13 s to 1.8 min each on 4 vCPUs (Intel Xeon), summing to 4.4 min.", "PBEsol+U search for the lowest filling of the orbitals (12 atoms, 8 k-points, spin-polarised, light settings): 27 s on 4 vCPUs (Intel Xeon).", "r²SCAN+rVV10 single point with independent-particle optics, 2 runs (12 atoms, 96 k-points, spin-polarised): 2.4 min (1 k-point for the optics, 44 empty bands) and 29 min (86 empty bands, k·p interpolation between the k-points) on 4 vCPUs (Intel Xeon).", "Together these used 5.2 vCPU-hours."]}}